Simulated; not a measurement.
{"formula": "Sc4AlSnN", "space_group": "Cmcm", "property": "optical response and colour of a metal", "method": {"name": "r²SCAN", "program": "dft", "known_error": "In our tests on 21 metals, its reflectance near 633 nm missed the measured one by 4 percentage points in the median, but by 19 to 28 in copper, TiN and AuAl₂, and in an earlier test by 38 in VN."}, "notes": ["The spectrum is that of independent particles, without local fields or spin–orbit coupling. The free electrons' damping isn't calculated, but taken as 0.1 eV. The transitions between bands are smeared by 0.1 eV, and their lifetimes, which would smooth peaks and dips, are left out.", "A reflectance is a flat surface's at normal incidence, and the colour is that of its mirror reflection in daylight. They and ε are means over polarisations. The film is free-standing and has that mean ε, and the sunlight is AM1.5G. The sphere is far smaller than the wavelength, and a value for a range is a mean over photon energy."], "caution": "Some of these results are doubtful; see the notes after them.", "structure": {"cell": {"a": 6.139, "b": 14.897, "c": 6.14}, "sites": [["Sc", "4c", 0, 0.093, 0.25], ["Sc", "4c", 0, 0.4044, 0.25], ["Sc", "8d", 0.25, 0.25, 0], ["Al", "4c", 0, 0.8892, 0.25], ["Sn", "4c", 0, 0.6057, 0.25], ["N", "4c", 0, 0.2496, 0.25]], "relaxed_in": "r²SCAN", "starting_structure": "a calculated one from the Alexandria database"}, "values": {"unscreened_plasma_energy_of_free_electrons_eV": null, "polarisation_of_plasmon_and_onset": "none, as they are those of the mean ε", "lowest_plasmon_eV": null, "interband_onset_eV": null, "reflectance_percent": {"450 nm": 44, "550 nm": 45, "633 nm": 46, "650 nm": 47}, "permittivity_at_633_nm": {"ε1": 2.3, "ε2": 14}, "interband_ε2": {"0.5 eV": 16, "0.75 eV": 29, "1 eV": 26, "1.25 eV": 31, "1.5 eV": 25, "2 eV": 14, "3 eV": 13, "5 eV": 9.3}, "colour_CIELAB": {"L*": 73, "a*": 0, "b*": 1, "C*": 1}, "sunlight_absorbed_by_an_opaque_piece_percent": 50, "daylight_through_a_10_nm_film_percent": 31, "width_of_hyperbolic_range_eV": 0.0, "absorption_of_a_small_sphere_in_water_um2_per_um3": {"400 to 700 nm": 17, "700 to 1350 nm": 4.7}, "mean_interband_ε2_from_800_to_2500_nm": 26}, "ground_state": {"method": "r²SCAN", "program": "dft", "energy_above_hull_meV_per_atom": 88, "magnetic_order": "none"}, "notes_on_the_results": {"notes": ["In this method it is a semimetal, whose few free carriers depend on how the Fermi level is smeared. Their plasma energy comes out about 0.8 eV (0.7 along a, 1.0 along b and 0.7 along c), which is too rough to count as a value, and the plasmon gets none either.", "Up to 8 eV, the mean ε₂ of the transitions between bands has local peaks of 31 at 1.2 eV and 9.9 at 5.3 eV. It is already over 1 at 0.3 eV, the lowest energy that is looked at, so no onset is given.", "At 633 nm, depending on the polarisation, it reflects 48% along a, 43% along b and 47% along c, a contrast of 5 points.", "The absorption of a small sphere of it in water has no strong, clear peak between 0.5 and 5 eV, but rises to 48 μm² per μm³ by 5 eV. The sphere's plasmon needs ε₁ near −3.5 and a small ε₂.", "From 3.13 eV to 5.42 eV, ε₁ is negative for one polarisation and positive for another, and that is the widest of several such stretches. But to count as hyperbolic it has to be larger in size than ε₂ in both, and no such range is 0.05 eV wide. Within that stretch it comes nearest at 5.24 eV, where ε is −1.9 + 8.0i along a, 3.9 + 13i along b and −2.7 + 8.6i along c.", "The remaining notes are on the crystal's structure and ground state.", "The ground state's bands, in r²SCAN, touch or overlap only slightly, and that functional can close a real gap."]}, "run_times": {"this_property": ["r²SCAN single point with independent-particle optics (14 atoms, 200 k-points, 100-point k-mesh for the optics, 187 bands, k·p interpolation between the k-points): 2.3 min on 4 vCPUs (Intel Xeon)."]}}